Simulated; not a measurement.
{"series": "Al(C2H5)I* → Al(C2H5)* + I*, on the clean faces of conductors", "what_changes": "the face", "about": "These values are gathered from the members' own records, and the series may have further members that aren't given here. A pair of members is compared in the methods that have both. The methods disagree on it if two put it in opposite orders, each by more than any stated margin, and it's otherwise too close to tell if one is within that margin. Signs are counted likewise. A percentage is null where the mean size is within the margin. Agreement between methods doesn't show that they're right.", "quantities": [{"quantity": "the reaction's energy, in eV", "methods_and_checks": ["Plane-wave PAW DFT. rev-vdW-DF2 made the structures and vibrations, from starts that learned potentials proposed, and r²SCAN+rVV10, optB88-vdW and RPBE are single points on those structures. optB88-vdW is close kin to rev-vdW-DF2, so their agreement shows little, and RPBE has no dispersion, so it binds large fragments too weakly. A star marks what is adsorbed. Each fragment is alone in its cell on a clean face, where a film that grows is crowded and rough. Energies are electronic, with no zero-point energy unless they say so. Against 9 binding energies of H, O and small molecules on Ru, Rh and Ir, derived from measurements, the mean absolute error was 0.33 eV (29% of the mean size) in rev-vdW-DF2, 0.49 (43%) in r²SCAN+rVV10, 0.33 (29%) in optB88-vdW and 0.29 (25%) in RPBE. In rev-vdW-DF2, all of them were too strong. RPBE's error is mostly that of NH₃ and two alkanes, which it binds too weakly or not at all. In rev-vdW-DF2, 7 differences between them of over 0.2 eV (0.61 on average) were 25% off, and 100% had the right sign. So rev-vdW-DF2 missed our pass mark (0.2 eV and 25%, with differences under 50% off and 85% right in sign). Trends between faces are barely tested. No measured case had a halogen, a precursor or a large ligand, or was on Mo or a compound. In all 26 whole reactions that were checked against tabulated enthalpies (of metal halides, carbonyls and RuO₄), all four methods put the way from the gaseous precursor to the film too far uphill, by a mean 1.6 to 1.9 eV a molecule (47% to 57% of the mean size). Their spread doesn't show this error, and how it's shared among the steps is unknown."], "members": [{"member": "Al₃Sc(111)", "rev-vdW-DF2": -0.12, "r²SCAN+rVV10": -0.19, "optB88-vdW": -0.1, "RPBE": -0.13}, {"member": "Al₃Ta(110)", "rev-vdW-DF2": 0.33, "r²SCAN+rVV10": 0.38, "optB88-vdW": 0.33, "RPBE": 0.22}, {"member": "Al₃Ti(110)", "rev-vdW-DF2": 0.14, "r²SCAN+rVV10": 0.13, "optB88-vdW": 0.15, "RPBE": 0.05}, {"member": "D0₂₃-ZrAl₃(110)", "rev-vdW-DF2": -0.13, "r²SCAN+rVV10": -0.21, "optB88-vdW": -0.11, "RPBE": -0.22}, {"member": "γ-TiAl(110)", "rev-vdW-DF2": 0.03, "r²SCAN+rVV10": 0.03, "optB88-vdW": 0.04, "RPBE": -0.03}, {"member": "η₂-CuAl(001)", "rev-vdW-DF2": -0.05, "r²SCAN+rVV10": 0.08, "optB88-vdW": -0.09, "RPBE": -0.15}, {"member": "θ-CuAl₂(001)", "rev-vdW-DF2": 0.16, "r²SCAN+rVV10": -0.01, "optB88-vdW": 0.3, "RPBE": 0.18}, {"member": "θ-CuAl₂(101)", "rev-vdW-DF2": -0.13, "r²SCAN+rVV10": -0.27, "optB88-vdW": -0.03, "RPBE": -0.2}], "agreement": {"margin": 0.05, "all methods but RPBE": {"on_each_member's_sign": {"agree": 4, "disagree": 1, "too_close_to_tell": 3}, "on_each_pair's_order": {"agree": 16, "disagree": 5, "too_close_to_tell": 7}}, "all methods": {"on_each_member's_sign": {"agree": 3, "disagree": 1, "too_close_to_tell": 4}, "on_each_pair's_order": {"agree": 16, "disagree": 5, "too_close_to_tell": 7}}, "r²SCAN+rVV10 against rev-vdW-DF2": {"on_each_member's_sign": {"agree": 5, "disagree": 0, "too_close_to_tell": 3}, "on_each_pair's_order": {"agree": 20, "disagree": 1, "too_close_to_tell": 7}, "mean_difference": -0.0363, "mean_absolute_difference_as_percent_of_the_mean_size": 59.6, "mean_absolute_difference_in_changes_between_members_as_percent_of_their_mean_size": 60.6}, "optB88-vdW against rev-vdW-DF2": {"on_each_member's_sign": {"agree": 5, "disagree": 0, "too_close_to_tell": 3}, "on_each_pair's_order": {"agree": 20, "disagree": 1, "too_close_to_tell": 7}, "mean_difference": 0.0325, "mean_absolute_difference_as_percent_of_the_mean_size": 31.2, "mean_absolute_difference_in_changes_between_members_as_percent_of_their_mean_size": 32.5}, "RPBE against rev-vdW-DF2": {"on_each_member's_sign": {"agree": 5, "disagree": 0, "too_close_to_tell": 3}, "on_each_pair's_order": {"agree": 21, "disagree": 0, "too_close_to_tell": 7}, "mean_difference": -0.0638, "mean_absolute_difference_as_percent_of_the_mean_size": 50.5, "mean_absolute_difference_in_changes_between_members_as_percent_of_their_mean_size": 26.6}}}, {"quantity": "the barrier, as the rise from the reactants to the highest of them, the top and the products, in eV", "methods_and_checks": ["Plane-wave PAW DFT. rev-vdW-DF2 made the structures and vibrations, from starts that learned potentials proposed, and r²SCAN+rVV10, optB88-vdW and RPBE are single points on those structures. optB88-vdW is close kin to rev-vdW-DF2, so their agreement shows little, and RPBE has no dispersion, so it binds large fragments too weakly. A star marks what is adsorbed. Each fragment is alone in its cell on a clean face, where a film that grows is crowded and rough. Energies are electronic, with no zero-point energy unless they say so. Against 15 barriers of small molecules on Ru, Rh, Ir and NiAl, derived from measurements (three are those of functionals that match molecular beams, one of them RPBE), the mean absolute error was 0.41 eV (46% of the mean size) in rev-vdW-DF2, 0.50 (55%) in r²SCAN+rVV10, 0.35 (39%) in optB88-vdW and 0.16 (18%) in RPBE. On average rev-vdW-DF2 put the 7 from the gas 0.56 eV (77%) too low, the 5 splittings on the surface 0.29 eV (31%) too low and the 3 recombinations 0.28 eV (22%) too high. In rev-vdW-DF2, 29 differences between them of over 0.2 eV (0.87 on average) were 58% off, and 86% had the right sign. So rev-vdW-DF2 missed our pass mark (0.2 eV and 25%, with differences under 50% off and 85% right in sign). RPBE met it. Trends between faces are barely tested. No measured case had a halogen, a precursor or a large ligand, or was on Mo or a silicide. In all 26 whole reactions that were checked against tabulated enthalpies (of metal halides, carbonyls and RuO₄), all four methods put the way from the gaseous precursor to the film too far uphill, by a mean 1.6 to 1.9 eV a molecule (47% to 57% of the mean size). Their spread doesn't show this error, and how it's shared among the steps is unknown."], "members": [{"member": "Al₃Sc(111)", "rev-vdW-DF2": 0.03, "r²SCAN+rVV10": 0.02, "optB88-vdW": 0.04, "RPBE": 0.04}, {"member": "Al₃Ta(110)", "note": "On a rigid slab the saddle has no imaginary mode, so its lowest one is left out of the rates.", "rev-vdW-DF2": 0.33, "r²SCAN+rVV10": 0.38, "optB88-vdW": 0.33, "RPBE": 0.22}, {"member": "Al₃Ti(110)", "rev-vdW-DF2": 0.14, "r²SCAN+rVV10": 0.13, "optB88-vdW": 0.15, "RPBE": 0.05}, {"member": "D0₂₃-ZrAl₃(110)", "note": "In DFT a rough band between a minimum of the reactants and one of the products showed no saddle above both, so the top is the highest minimum on it.", "rev-vdW-DF2": 0.0, "r²SCAN+rVV10": 0.0, "optB88-vdW": 0.0, "RPBE": 0.0}, {"member": "γ-TiAl(110)", "rev-vdW-DF2": 0.03, "r²SCAN+rVV10": 0.05, "optB88-vdW": 0.04, "RPBE": 0.04}, {"member": "η₂-CuAl(001)", "note": "On a rigid slab the saddle has no imaginary mode, so its lowest one is left out of the rates.", "rev-vdW-DF2": 0.22, "r²SCAN+rVV10": 0.25, "optB88-vdW": 0.24, "RPBE": 0.23}, {"member": "θ-CuAl₂(001)", "note": "On a rigid slab the saddle has no imaginary mode, so its lowest one is left out of the rates.", "rev-vdW-DF2": 0.28, "r²SCAN+rVV10": 0.43, "optB88-vdW": 0.3, "RPBE": 0.23}, {"member": "θ-CuAl₂(101)", "rev-vdW-DF2": 0.24, "r²SCAN+rVV10": 0.2, "optB88-vdW": 0.31, "RPBE": 0.24}], "agreement": {"margin": 0.05, "all methods but RPBE": {"on_each_member's_sign": {"agree": 5, "disagree": 0, "too_close_to_tell": 3}, "on_each_pair's_order": {"agree": 21, "disagree": 0, "too_close_to_tell": 7}}, "all methods": {"on_each_member's_sign": {"agree": 4, "disagree": 0, "too_close_to_tell": 4}, "on_each_pair's_order": {"agree": 16, "disagree": 0, "too_close_to_tell": 12}}, "r²SCAN+rVV10 against rev-vdW-DF2": {"on_each_member's_sign": {"agree": 5, "disagree": 0, "too_close_to_tell": 3}, "on_each_pair's_order": {"agree": 22, "disagree": 0, "too_close_to_tell": 6}, "mean_difference": 0.0237, "mean_absolute_difference_as_percent_of_the_mean_size": 24.4, "mean_absolute_difference_in_changes_between_members_as_percent_of_their_mean_size": 41.5}, "optB88-vdW against rev-vdW-DF2": {"on_each_member's_sign": {"agree": 5, "disagree": 0, "too_close_to_tell": 3}, "on_each_pair's_order": {"agree": 21, "disagree": 0, "too_close_to_tell": 7}, "mean_difference": 0.0175, "mean_absolute_difference_as_percent_of_the_mean_size": 11.0, "mean_absolute_difference_in_changes_between_members_as_percent_of_their_mean_size": 14.5}, "RPBE against rev-vdW-DF2": {"on_each_member's_sign": {"agree": 4, "disagree": 0, "too_close_to_tell": 4}, "on_each_pair's_order": {"agree": 16, "disagree": 0, "too_close_to_tell": 12}, "mean_difference": -0.0275, "mean_absolute_difference_as_percent_of_the_mean_size": 22.0, "mean_absolute_difference_in_changes_between_members_as_percent_of_their_mean_size": 35.6}}}]}